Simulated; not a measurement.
{"series": "Pt adatoms on Cu(110), under strain", "what_changes": "the biaxial strain", "about": "These values are gathered from the members' own records, and the series may have further members that aren't given here. A pair of members is compared in the methods that have both. The methods disagree on it if two put it in opposite orders, each by more than any stated margin, and it's otherwise too close to tell if one is within that margin. Signs are counted likewise. A percentage is null where the mean size is within the margin. Agreement between methods doesn't show that they're right.", "quantities": [{"quantity": "barrier for hopping, in the easiest direction, in eV", "methods_and_checks": [{"for": ["3% of biaxial compression", "1.5% of biaxial compression", "1.5% of biaxial tension", "3% of biaxial tension"], "about": "Plane-wave PAW in the DFT code. Sites and paths were searched on a learned potential that was corrected to each member's first method, and were converged in every semilocal one, while any hybrid's values are single points. A barrier for hopping is the highest saddle on the lowest route that was found from the adatom's lowest site to a copy of it, less that site's energy. On flat faces, mostly of metals, r²SCAN+rVV10's barriers have a median error of 26% against 87 measurements, which misses our mark of 20%. No strained, capped, alloyed or partly covered metal was among them."}, {"for": ["no strain"], "about": "Plane-wave PAW in the DFT code. Sites and paths were searched on a learned potential that was corrected to each member's first method, and were converged in every semilocal one, while any hybrid's values are single points. A barrier for hopping is the highest saddle on the lowest route that was found from the adatom's lowest site to a copy of it, less that site's energy. On flat faces, mostly of metals, r²SCAN+rVV10's barriers have a median error of 26% against 87 measurements, which misses our mark of 20%."}], "members": [{"member": "3% of biaxial compression", "note": "Its own record lists a doubt, and the adatom is only metastable on the surface.", "r²SCAN+rVV10": 0.479, "PBEsol": 0.487, "RPBE": 0.439}, {"member": "1.5% of biaxial compression", "r²SCAN+rVV10": 0.502, "PBEsol": 0.511, "RPBE": 0.453}, {"member": "no strain", "r²SCAN+rVV10": 0.507, "PBEsol": 0.515, "RPBE": 0.454}, {"member": "1.5% of biaxial tension", "r²SCAN+rVV10": 0.503, "PBEsol": 0.51, "RPBE": 0.446}, {"member": "3% of biaxial tension", "note": "Its own record lists a doubt, and the adatom is only metastable on the surface. A rearranged structure has an adsorption energy of -6.22 eV in r²SCAN+rVV10.", "r²SCAN+rVV10": 0.484, "PBEsol": 0.49, "RPBE": 0.426}], "agreement": {"margin": 0.02, "all methods": {"on_each_member's_sign": {"agree": 5, "disagree": 0}, "on_each_pair's_order": {"agree": 1, "disagree": 0, "too_close_to_tell": 9}}, "PBEsol against r²SCAN+rVV10": {"on_each_member's_sign": {"agree": 5, "disagree": 0}, "on_each_pair's_order": {"agree": 4, "disagree": 0, "too_close_to_tell": 6}, "mean_difference": 0.0076, "mean_absolute_difference_as_percent_of_the_mean_size": 1.5, "mean_absolute_difference_in_changes_between_members_as_percent_of_their_mean_size": null}, "RPBE against r²SCAN+rVV10": {"on_each_member's_sign": {"agree": 5, "disagree": 0}, "on_each_pair's_order": {"agree": 1, "disagree": 0, "too_close_to_tell": 9}, "mean_difference": -0.0514, "mean_absolute_difference_as_percent_of_the_mean_size": 10.4, "mean_absolute_difference_in_changes_between_members_as_percent_of_their_mean_size": null}}}, {"quantity": "barrier for hopping, in any other direction, in eV", "methods_and_checks": [{"for": ["3% of biaxial compression", "1.5% of biaxial compression", "1.5% of biaxial tension", "3% of biaxial tension"], "about": "Plane-wave PAW in the DFT code. Sites and paths were searched on a learned potential that was corrected to each member's first method, and were converged in every semilocal one, while any hybrid's values are single points. A barrier for hopping is the highest saddle on the lowest route that was found from the adatom's lowest site to a copy of it, less that site's energy. On flat faces, mostly of metals, r²SCAN+rVV10's barriers have a median error of 26% against 87 measurements, which misses our mark of 20%. No strained, capped, alloyed or partly covered metal was among them."}, {"for": ["no strain"], "about": "Plane-wave PAW in the DFT code. Sites and paths were searched on a learned potential that was corrected to each member's first method, and were converged in every semilocal one, while any hybrid's values are single points. A barrier for hopping is the highest saddle on the lowest route that was found from the adatom's lowest site to a copy of it, less that site's energy. On flat faces, mostly of metals, r²SCAN+rVV10's barriers have a median error of 26% against 87 measurements, which misses our mark of 20%."}], "members": [{"member": "3% of biaxial compression", "note": "Its own record lists a doubt, and the adatom is only metastable on the surface.", "r²SCAN+rVV10": 2.048, "PBEsol": 2.06, "RPBE": 1.692}, {"member": "1.5% of biaxial compression", "r²SCAN+rVV10": 2.127, "PBEsol": 2.132, "RPBE": 1.739}, {"member": "no strain", "r²SCAN+rVV10": 2.131, "PBEsol": 2.134, "RPBE": 1.733}, {"member": "1.5% of biaxial tension", "r²SCAN+rVV10": 2.051, "PBEsol": 2.054, "RPBE": 1.683}, {"member": "3% of biaxial tension", "note": "Its own record lists a doubt, and the adatom is only metastable on the surface. A rearranged structure has an adsorption energy of -6.22 eV in r²SCAN+rVV10.", "r²SCAN+rVV10": 1.893, "PBEsol": 1.889, "RPBE": 1.554}], "agreement": {"margin": 0.02, "all methods": {"on_each_member's_sign": {"agree": 5, "disagree": 0}, "on_each_pair's_order": {"agree": 8, "disagree": 0, "too_close_to_tell": 2}}, "PBEsol against r²SCAN+rVV10": {"on_each_member's_sign": {"agree": 5, "disagree": 0}, "on_each_pair's_order": {"agree": 8, "disagree": 0, "too_close_to_tell": 2}, "mean_difference": 0.0038, "mean_absolute_difference_as_percent_of_the_mean_size": 0.3, "mean_absolute_difference_in_changes_between_members_as_percent_of_their_mean_size": 6.1}, "RPBE against r²SCAN+rVV10": {"on_each_member's_sign": {"agree": 5, "disagree": 0}, "on_each_pair's_order": {"agree": 8, "disagree": 0, "too_close_to_tell": 2}, "mean_difference": -0.37, "mean_absolute_difference_as_percent_of_the_mean_size": 18.0, "mean_absolute_difference_in_changes_between_members_as_percent_of_their_mean_size": 27.0}}}, {"quantity": "barrier for exchange with a surface atom, in eV", "methods_and_checks": [{"for": ["3% of biaxial compression", "1.5% of biaxial compression", "1.5% of biaxial tension", "3% of biaxial tension"], "about": "Plane-wave PAW in the DFT code. Sites and paths were searched on a learned potential that was corrected to each member's first method, and were converged in every semilocal one, while any hybrid's values are single points. In an exchange the adatom takes a surface atom's place, and that atom becomes the adatom. On flat faces, mostly of metals, r²SCAN+rVV10's barriers have a median error of 26% against 87 measurements, which misses our mark of 20%. No strained, capped, alloyed or partly covered metal was among them."}, {"for": ["no strain"], "about": "Plane-wave PAW in the DFT code. Sites and paths were searched on a learned potential that was corrected to each member's first method, and were converged in every semilocal one, while any hybrid's values are single points. In an exchange the adatom takes a surface atom's place, and that atom becomes the adatom. On flat faces, mostly of metals, r²SCAN+rVV10's barriers have a median error of 26% against 87 measurements, which misses our mark of 20%."}], "members": [{"member": "3% of biaxial compression", "note": "Its own record lists a doubt, and the adatom is only metastable on the surface.", "r²SCAN+rVV10": 0.167, "PBEsol": 0.172, "RPBE": 0.158}, {"member": "1.5% of biaxial compression", "r²SCAN+rVV10": 0.246, "PBEsol": 0.257, "RPBE": 0.23}, {"member": "no strain", "r²SCAN+rVV10": 0.31, "PBEsol": 0.323, "RPBE": 0.288}, {"member": "1.5% of biaxial tension", "r²SCAN+rVV10": 0.359, "PBEsol": 0.37, "RPBE": 0.328}, {"member": "3% of biaxial tension", "note": "Its own record lists a doubt, and the adatom is only metastable on the surface. A rearranged structure has an adsorption energy of -6.22 eV in r²SCAN+rVV10.", "r²SCAN+rVV10": 0.382, "PBEsol": 0.388, "RPBE": 0.343}], "agreement": {"margin": 0.02, "all methods": {"on_each_member's_sign": {"agree": 5, "disagree": 0}, "on_each_pair's_order": {"agree": 9, "disagree": 0, "too_close_to_tell": 1}}, "PBEsol against r²SCAN+rVV10": {"on_each_member's_sign": {"agree": 5, "disagree": 0}, "on_each_pair's_order": {"agree": 9, "disagree": 0, "too_close_to_tell": 1}, "mean_difference": 0.0092, "mean_absolute_difference_as_percent_of_the_mean_size": 3.1, "mean_absolute_difference_in_changes_between_members_as_percent_of_their_mean_size": 3.9}, "RPBE against r²SCAN+rVV10": {"on_each_member's_sign": {"agree": 5, "disagree": 0}, "on_each_pair's_order": {"agree": 9, "disagree": 0, "too_close_to_tell": 1}, "mean_difference": -0.0234, "mean_absolute_difference_as_percent_of_the_mean_size": 8.0, "mean_absolute_difference_in_changes_between_members_as_percent_of_their_mean_size": 13.8}}}, {"quantity": "adsorption energy, in eV", "methods_and_checks": ["Plane-wave PAW in the DFT code. Sites and paths were searched on a learned potential that was corrected to each member's first method, and were converged in every semilocal one, while any hybrid's values are single points. An adsorption energy is from the clean slab and the free atom, and is negative where the atom binds. Against 26 measured adsorption energies of metal atoms, nearly all on metals, r²SCAN+rVV10's median error is 26% (0.53 eV; always guessing the measured median gives 15%), and it binds too strongly in 21. That misses our mark of 10%."], "members": [{"member": "3% of biaxial compression", "note": "Its own record lists a doubt, and the adatom is only metastable on the surface.", "r²SCAN+rVV10": -5.856, "PBEsol": -6.051, "RPBE": -4.763}, {"member": "1.5% of biaxial compression", "r²SCAN+rVV10": -5.831, "PBEsol": -6.03, "RPBE": -4.746}, {"member": "no strain", "r²SCAN+rVV10": -5.841, "PBEsol": -6.038, "RPBE": -4.734}, {"member": "1.5% of biaxial tension", "r²SCAN+rVV10": -5.84, "PBEsol": -6.038, "RPBE": -4.736}, {"member": "3% of biaxial tension", "note": "Its own record lists a doubt, and the adatom is only metastable on the surface. A rearranged structure has an adsorption energy of -6.22 eV in r²SCAN+rVV10.", "r²SCAN+rVV10": -5.842, "PBEsol": -6.043, "RPBE": -4.756}], "agreement": {"margin": 0.02, "all methods": {"on_each_member's_sign": {"agree": 5, "disagree": 0}, "on_each_pair's_order": {"agree": 0, "disagree": 0, "too_close_to_tell": 10}}, "PBEsol against r²SCAN+rVV10": {"on_each_member's_sign": {"agree": 5, "disagree": 0}, "on_each_pair's_order": {"agree": 1, "disagree": 0, "too_close_to_tell": 9}, "mean_difference": -0.198, "mean_absolute_difference_as_percent_of_the_mean_size": 3.4, "mean_absolute_difference_in_changes_between_members_as_percent_of_their_mean_size": null}, "RPBE against r²SCAN+rVV10": {"on_each_member's_sign": {"agree": 5, "disagree": 0}, "on_each_pair's_order": {"agree": 0, "disagree": 0, "too_close_to_tell": 10}, "mean_difference": 1.09, "mean_absolute_difference_as_percent_of_the_mean_size": 18.7, "mean_absolute_difference_in_changes_between_members_as_percent_of_their_mean_size": null}}}]}